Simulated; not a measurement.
{"subject": "A step of wet etching: the Al–P bond of AlCl₂(H₂O)–PH₂, attacked in water by Br₂, as an oxidant, with 3 further water molecules", "context": "The cluster is a free molecule that stands for one site of AlP, with no lattice to hold it. A metal starts with at most four neighbours here, fewer than it has in many solids, and so may react far more easily than its film. Its levels include its uptake of water, which is taken to be fast, so they aren't like for like with a nonmetal's. It can take up only the case's own few waters, which it shares with any second metal, so it may still have too few. The etchant is met in bromine water, and HBr with an oxidant. Clusters and etchants are crossed systematically, so this needn't be a workable etch, and one step's rate isn't a film's etch rate.", "cluster_smiles": "[OH2]->[Al:1]([Cl])([Cl])[PH2:2]", "etchant_smiles": "[Br:3][Br:4]", "numbered_atoms": "1 is the centre, 2 leaves it, and 3 or an atom like it attacks, and parts from 4. Protons on N, O, S and halogens are free to move, so the names are of the starting forms.", "total_charge": 0, "method": {"search": "A learned potential (OrbMol-v2), with a correction for the solvent that we fitted to DFT, searched at random for the complexes, intermediates and saddles, with protons passing directly or by way of the other molecules. It kept only paths on which the named etchant breaks the named bond, though a water may bind the centre too, and which leave the cluster's other bonds whole. So an attack by another of the molecules, on another bond or on a capping group may be faster. Most of that search ran on a quicker network that we taught to copy the potential, which then refined the lowest. A second search tried more of the waters on each metal, and other ways of sharing them and their protons, at the minima and saddles of the likelier paths, and a third did so again at those that then seemed to decide the barrier. DFT converged those that seemed clearly lower, and ωB97M-V chose among them. B3LYP-D4 binds each of a metal's ligands about 10 kJ/mol more weakly than ωB97M-V. That, and its liking for H₃O⁺, were then allowed for in choosing those forms, the paths and the side wells. All structures are closed shells, so no path by way of radicals, or of the solid's own electrons and holes, was searched.", "structures_and_vibrations": "B3LYP-D4 in PySCF, in a C-PCM continuum of water with SMD's radii (but at least 2 Å for metals), then converged the lowest candidates, followed each saddle downhill to both its ends by relaxations in short steps, and gave the vibrations, by differences of its forces. Its basis is def2-SVP on H to F, and def2-TZVP on heavier atoms without the main groups' f functions, with diffuse functions on N, chalcogens and halogens. Every structure, vibration and energy here is from DFT or beyond. ", "energies": "Final energies are single points by PySCF, in the def2-TZVPD basis with density fitting, in SMD's continuum of water at 25 °C, with SMD18's radii for Br and I and at least 2 Å for each metal. Elements past Kr have def2's scalar-relativistic core potentials, and there is no other relativity, no spin–orbit coupling and no counterpoise correction. The second continuum is C-PCM, with 1.2 times the van der Waals radii (1.32 Å for H, and at least 2.4 Å for metals) and no surface tensions. The values in a vacuum are on the same structures. There most ions with two or more negative charges don't bind their last electrons, which only the basis holds in. CCSD(T) is a composite estimate of its basis limit in a vacuum, with ωB97M-V's solvation energy added: Hartree–Fock in quadruple zeta, MP2's correlation extrapolated from triple and quadruple zeta (both by PySCF), and Psi4's DLPNO-CCSD(T) less its local MP2 in triple zeta, with its normal cut-offs, but for a tight one on pairs and looser ones on triples. The bases are jun-cc-pV(n+d)Z for H, B to F and Al to Cl, cc-pwCVnZ for the d block, and aug-cc-pwCVnZ less its highest diffuse shell for the heavier p block, with core potentials from Cu on. The d block's outer cores and the heavier p block's d shells are correlated, and other cores are frozen. On 14 small reactions of ours, the local approximation was 0.014 eV (0.6% of their mean size) from canonical CCSD(T) on average, and at most 0.04 eV (3%), and bound every complex a little too weakly.", "charges_and_bond_orders": "Charges, Wiberg's bond orders (both in intrinsic atomic orbitals) and frontier levels are ωB97M-V's in SMD. Atoms are numbered by their lines in that point's own structure, and angles are in degrees.", "free_energies": "A free energy adds to each method's energy the zero-point and thermal terms of a rigid rotor and harmonic oscillator, with Grimme's free-rotor entropy for soft modes, at 1 mol/L. Each state is the lowest arrangement that was found for it, with no symmetry number or entropy of conformers, so values are for one bond. Changes of conformer and of hydrogen bonds, the moves of protons away from an intermediate's centre or within the reactants' and products' complexes, and a metal's uptake of water are all taken to be fast.", "barriers_and_rates": "The barrier is the largest rise in free energy along the path, from the separate reactants, their complex, or any intermediate that is reached before that rise's top. B3LYP-D4, with estimated thermal terms, judges which minima off the path are so reached. But where such a minimum seemed deep enough to raise the barrier, and its way in lay within about 30 kJ/mol of that top, ωB97M-V at 25 °C settles it for all methods. Every method's barrier is along the path that is lowest by ωB97M-V, which needn't be its own lowest. Rates are Eyring's, with no tunnelling or recrossing. The continuum is that of pure water at 25 °C at every temperature, which is a rough stand-in for a hot or concentrated bath, and its own entropy is counted in the energy. Bringing molecules together costs a gas's entropy here, so a barrier from the separate reactants probably grows too fast with temperature, by roughly 15 kJ/mol in 100 K, and these rates give no reliable activation energy."}, "known_errors": "These calculations missed their check against measurements, in every method. On 31 measured rates of molecules in water, ωB97M-V's barriers are 13 kJ/mol (17%) off on average, which is over a hundredfold in rate. It orders 49 of 53 clearly different pairs of molecules' rates rightly, but its differences are about as far off as the measured ones are large. Against 19 etch rates of Si, Ge and their compounds, each taken as one site's barrier, it's 27 kJ/mol (30%) off, and orders only 16 of 21 clear pairs rightly, so it doesn't predict selectivities. Its 22 activation energies are 30 kJ/mol (51%) too low on average. No molecule tested an oxidation, fluoride's attack on Si, or any bond of Si or Ge but Si–O, and nothing tested HfO₂, ZrO₂, a low-k film or any III–V compound but AlN. For metals, ωB97M-V's barriers are 15 kJ/mol (29%) too low on average for eight exchanges on dissolved Al and Ga. Against nine etch rates of metals' oxides they are 44 (54%) too low, and order only 8 of 14 clear pairs rightly. The products' complex is the lowest oxidised form that was found, which may lie further steps beyond the last saddle. In our own tests, three new searches in place of the one, with an earlier and less thorough way of following them up, moved 102 barriers by 4 kJ/mol (6%) on average, 13 of them by over 10, and by at most 26. Converging and vibrating the structures again in a triple-zeta basis on every atom moved 21 smaller cases' barriers by 1.2 kJ/mol (1.4%) on average, and by at most 4. The forces leave out the grid's response. Adding it, on a finer grid, moved 34 structures' free energies by 0.3 kJ/mol on average (0.4% of a typical barrier), and by at most 3.", "separate_reactants": {"about": "The zero of every level is the cluster alone at 1 mol/L, and the etchant together with its waters at 1 mol/L, each in the continuum. Its metal has taken up no more water there, so the other levels include any that it then binds.", "cluster": {"centre": "Al2", "centre's_charge": 1.02, "centre's_neighbours": [{"atoms": "Al2–P3", "group": "PH₂, which leaves", "length_ang": 2.335, "bond_order": 0.88, "charge": -0.32}, {"atoms": "Al2–O1", "group": "OH₂", "length_ang": 1.885, "bond_order": 0.38, "charge": -0.7, "hydrogen_bonds_accepted": 0, "angle_from_the_leaving_atom": 109}, {"atoms": "Al2–Cl4", "group": "Cl", "length_ang": 2.168, "bond_order": 0.79, "charge": -0.47, "hydrogen_bonds_accepted": 0, "angle_from_the_leaving_atom": 114}, {"atoms": "Al2–Cl5", "group": "Cl", "length_ang": 2.162, "bond_order": 0.8, "charge": -0.47, "hydrogen_bonds_accepted": 0, "angle_from_the_leaving_atom": 115}], "highest_filled_eV": -9.093, "lowest_empty_eV": 0.483}, "etchant_with_its_waters": {"molecules": "Br₂ + 3 H₂O", "highest_filled_eV": -10.141}}, "mechanism": "oxidation in several steps", "lowest_path_found": [{"point": "the reactants' complex", "molecules": "AlH₄POCl₂ + Br₂ + 3 H₂O", "free_energy_at_25_C_kJ_per_mol": {"ωB97M-V": -2.8, "PBE0-D3(BJ)": -12.8, "r²SCAN-D4": -12.2, "LC-ωPBE-D3(BJ)": -6.0, "ωB97M-V in C-PCM": -10.4}, "energy_without_thermal_terms_by_ωB97M-V_kJ_per_mol": -60.1, "centre": "Al2", "centre's_charge": 1.0, "centre's_neighbours": [{"atoms": "Al2–P5", "group": "PH₂, which leaves", "length_ang": 2.337, "bond_order": 0.88, "charge": -0.32}, {"atoms": "Al2–O1", "group": "OH₂", "length_ang": 1.809, "bond_order": 0.46, "charge": -0.77, "hydrogen_bonds_accepted": 0, "angle_from_the_leaving_atom": 108}, {"atoms": "Al2–Cl3", "group": "Cl", "length_ang": 2.226, "bond_order": 0.68, "charge": -0.44, "hydrogen_bonds_accepted": 1, "angle_from_the_leaving_atom": 109}, {"atoms": "Al2–Cl4", "group": "Cl", "length_ang": 2.166, "bond_order": 0.8, "charge": -0.47, "hydrogen_bonds_accepted": 0, "angle_from_the_leaving_atom": 121}]}, {"point": "held point 1", "what": "No lower saddle was found for this part, in which P5–Br6 forms and Br6–Br7 breaks. In its place this is the structure relaxed with P5–Br6 held apart, from which DFT falls to the bonded side when it's let go.", "force_left_on_that_bond_eV_per_ang": 0.13, "free_energy_at_25_C_kJ_per_mol": {"ωB97M-V": 1.3, "PBE0-D3(BJ)": -5.9, "r²SCAN-D4": -3.8, "LC-ωPBE-D3(BJ)": -3.4, "ωB97M-V in C-PCM": -8.5}, "energy_without_thermal_terms_by_ωB97M-V_kJ_per_mol": -58.3, "centre": "Al2", "centre's_charge": 1.01, "centre's_neighbours": [{"atoms": "Al2–P5", "group": "PH₂, which leaves", "length_ang": 2.354, "bond_order": 0.84, "charge": -0.32}, {"atoms": "Al2–O1", "group": "OH₂", "length_ang": 1.814, "bond_order": 0.44, "charge": -0.76, "hydrogen_bonds_accepted": 0, "angle_from_the_leaving_atom": 116}, {"atoms": "Al2–Cl3", "group": "Cl", "length_ang": 2.175, "bond_order": 0.77, "charge": -0.48, "hydrogen_bonds_accepted": 0, "angle_from_the_leaving_atom": 109}, {"atoms": "Al2–Cl4", "group": "Cl", "length_ang": 2.17, "bond_order": 0.78, "charge": -0.48, "hydrogen_bonds_accepted": 0, "angle_from_the_leaving_atom": 112}], "other_changing_bonds": [{"atoms": "P5–Br6", "length_ang": 3.866, "bond_order": 0}], "other_imaginary_modes_counted_as_real_per_cm": ["7i"]}, {"point": "intermediate 1", "what": "an intermediate with the bond whole, and no new group other than water on the metal, after the oxidant has split", "molecules": "AlH₈PO₃BrCl₂⁺ + Br⁻ + H₂O", "free_energy_at_25_C_kJ_per_mol": {"ωB97M-V": -248.6, "PBE0-D3(BJ)": -245.1, "r²SCAN-D4": -250.9, "LC-ωPBE-D3(BJ)": -257.4, "ωB97M-V in C-PCM": -262.7}, "energy_without_thermal_terms_by_ωB97M-V_kJ_per_mol": -327.4, "centre": "Al2", "centre's_charge": 1.12, "centre's_neighbours": [{"atoms": "Al2–P5", "group": "PH₂(Br), which leaves", "length_ang": 2.585, "bond_order": 0.42, "charge": 0.38}, {"atoms": "Al2–O1", "group": "OH₂", "length_ang": 1.931, "bond_order": 0.35, "charge": -0.7, "hydrogen_bonds_accepted": 0, "angle_from_the_leaving_atom": 90}, {"atoms": "Al2–Cl3", "group": "Cl", "length_ang": 2.251, "bond_order": 0.67, "charge": -0.53, "hydrogen_bonds_accepted": 0, "angle_from_the_leaving_atom": 89}, {"atoms": "Al2–Cl4", "group": "Cl", "length_ang": 2.282, "bond_order": 0.61, "charge": -0.51, "hydrogen_bonds_accepted": 0, "angle_from_the_leaving_atom": 76}, {"atoms": "Al2–O9", "group": "OH₂", "length_ang": 1.884, "bond_order": 0.39, "charge": -0.72, "hydrogen_bonds_accepted": 0, "angle_from_the_leaving_atom": 172}, {"atoms": "Al2–O10", "group": "OH₂", "length_ang": 1.933, "bond_order": 0.35, "charge": -0.71, "hydrogen_bonds_accepted": 0, "angle_from_the_leaving_atom": 86}]}, {"point": "saddle 1", "what": "Between the two ends of its descents, Al2–P5 breaks.", "unstable_mode_per_cm": "174i", "that_mode_mostly_changes": [], "free_energy_at_25_C_kJ_per_mol": {"ωB97M-V": -247.7, "PBE0-D3(BJ)": -236.5, "r²SCAN-D4": -245.3, "LC-ωPBE-D3(BJ)": -244.3, "ωB97M-V in C-PCM": -257.6}, "energy_without_thermal_terms_by_ωB97M-V_kJ_per_mol": -319.3, "centre": "Al2", "centre's_charge": 1.23, "centre's_neighbours": [{"atoms": "Al2–P5", "group": "PH₂(Br), which leaves", "length_ang": 3.471, "bond_order": 0.09, "charge": 0.28}, {"atoms": "Al2–O1", "group": "OH₂", "length_ang": 1.842, "bond_order": 0.42, "charge": -0.73, "hydrogen_bonds_accepted": 0, "angle_from_the_leaving_atom": 173}, {"atoms": "Al2–Cl3", "group": "Cl", "length_ang": 2.231, "bond_order": 0.71, "charge": -0.51, "hydrogen_bonds_accepted": 0, "angle_from_the_leaving_atom": 83}, {"atoms": "Al2–Cl4", "group": "Cl", "length_ang": 2.218, "bond_order": 0.71, "charge": -0.47, "hydrogen_bonds_accepted": 0, "angle_from_the_leaving_atom": 62}, {"atoms": "Al2–O9", "group": "OH₂", "length_ang": 1.894, "bond_order": 0.38, "charge": -0.7, "hydrogen_bonds_accepted": 0, "angle_from_the_leaving_atom": 81}, {"atoms": "Al2–O10", "group": "OH₂", "length_ang": 1.927, "bond_order": 0.36, "charge": -0.71, "hydrogen_bonds_accepted": 0, "angle_from_the_leaving_atom": 90}], "other_imaginary_modes_counted_as_real_per_cm": ["22i"]}, {"point": "the products' complex", "molecules": "AlH₈O₄Cl₂⁺ + H₂PBr₂⁻", "free_energy_at_25_C_kJ_per_mol": {"ωB97M-V": -274.7, "PBE0-D3(BJ)": -261.4, "r²SCAN-D4": -273.9, "LC-ωPBE-D3(BJ)": -268.5, "ωB97M-V in C-PCM": -285.0}, "energy_without_thermal_terms_by_ωB97M-V_kJ_per_mol": -354.3, "centre": "Al2", "centre's_charge": 1.22, "centre's_neighbours": [{"atoms": "Al2–P5", "group": "PH₂(Br)(Br), which leaves", "length_ang": 4.591, "bond_order": 0, "charge": 0.26}, {"atoms": "Al2–O1", "group": "OH₂", "length_ang": 1.951, "bond_order": 0.35, "charge": -0.68, "hydrogen_bonds_accepted": 0}, {"atoms": "Al2–Cl3", "group": "Cl", "length_ang": 2.27, "bond_order": 0.66, "charge": -0.54, "hydrogen_bonds_accepted": 0}, {"atoms": "Al2–Cl4", "group": "Cl", "length_ang": 2.257, "bond_order": 0.67, "charge": -0.54, "hydrogen_bonds_accepted": 0}, {"atoms": "Al2–O8", "group": "OH₂", "length_ang": 1.957, "bond_order": 0.34, "charge": -0.7, "hydrogen_bonds_accepted": 0}, {"atoms": "Al2–O9", "group": "OH₂", "length_ang": 1.954, "bond_order": 0.34, "charge": -0.7, "hydrogen_bonds_accepted": 0}, {"atoms": "Al2–O10", "group": "OH₂", "length_ang": 1.961, "bond_order": 0.33, "charge": -0.69, "hydrogen_bonds_accepted": 0}]}], "barrier": {"at_25_C_kJ_per_mol": {"ωB97M-V": 4.1, "PBE0-D3(BJ)": 8.6, "r²SCAN-D4": 8.4, "LC-ωPBE-D3(BJ)": 13.1, "ωB97M-V in C-PCM": 5.1}, "range_over_the_methods_kJ_per_mol": 9.0, "by_ωB97M-V_it_runs": "from the reactants' complex to held point 1", "its_parts_by_ωB97M-V_kJ_per_mol": {"energy_in_a_vacuum": 32.3, "the_continuum": -30.4, "zero_point_energy": 0.9, "thermal_enthalpy": -3.0, "minus_T_times_entropy": 4.3}, "the_same_rise_by_the_structures'_B3LYP-D4_kJ_per_mol": 7.7}, "rates": [{"celsius": 25, "barrier_by_ωB97M-V_kJ_per_mol": 4.1, "log10_of_the_rate_per_second_with_1_mol_per_L_of_etchant": {"ωB97M-V": 12.1, "PBE0-D3(BJ)": 11.3, "r²SCAN-D4": 11.3, "LC-ωPBE-D3(BJ)": 10.5, "ωB97M-V in C-PCM": 11.9}}, {"celsius": 80, "barrier_by_ωB97M-V_kJ_per_mol": 12.4, "log10_of_the_rate_per_second_with_1_mol_per_L_of_etchant": {"ωB97M-V": 11.0, "PBE0-D3(BJ)": 11.6, "r²SCAN-D4": 11.5, "LC-ωPBE-D3(BJ)": 10.9, "ωB97M-V in C-PCM": 12.1}}], "net_reaction": {"about": "That bond's reaction with the neutral reagent, between separate molecules in the continuum with no explicit water, each at 1 mol/L but for water, which is pure. The path's own products may differ from these, as by taking up water. Against eight measured equilibria, ωB97M-V's net reactions are 28 kJ/mol (109%) too favourable for the four in which HF replaces a borate's OH, and 6 (47%) off on average for the rest.", "smiles": "BrBr + [OH2]->[Al]([PH2])([Cl])[Cl] >> PBr + [OH2]->[Al]([Cl])([Cl])[Br]", "free_energy_at_25_C_kJ_per_mol": {"ωB97M-V": -231.1, "PBE0-D3(BJ)": -221.3, "r²SCAN-D4": -227.9, "LC-ωPBE-D3(BJ)": -228.4, "CCSD(T)": -228.1, "ωB97M-V in C-PCM": -228.7}, "energy_without_thermal_terms_by_ωB97M-V_kJ_per_mol": -230.7}, "starts_in_the_search": 7712, "doubts": ["Some of these results are doubtful; see the notes after them."], "series": ["AlCl₂(H₂O) bound to an element of group V, in which what changes is the group that leaves", "AlCl₂(H₂O)–PH₂ with each etchant"], "structures_ang": {"the separate cluster": ["O -0.726 -1.080 -0.603", "Al -0.418 0.683 -0.010", "P 1.607 0.749 1.151", "Cl -0.432 1.909 -1.798", "Cl -2.173 1.078 1.190", "H 0.024 -1.627 -0.903", "H -1.510 -1.335 -1.124", "H 1.312 -0.397 1.942", "H 2.316 0.019 0.155"], "the reactants' complex": ["O 0.719 -0.071 -0.629", "Al 0.507 -1.558 0.379", "Cl -1.084 -1.100 1.868", "Cl 2.336 -1.764 1.520", "P -0.236 -3.288 -1.006", "Br -3.950 2.333 -1.032", "Br -2.699 0.796 0.278", "O -0.601 0.243 -2.842", "O 0.391 1.745 2.944", "O 1.229 2.200 0.401", "H 0.949 0.853 -0.234", "H 0.213 0.044 -1.500", "H 1.054 -3.596 -1.524", "H -0.186 -4.275 0.017", "H -0.063 0.042 -3.625", "H -1.345 -0.380 -2.887", "H -0.277 2.374 3.260", "H -0.090 0.905 2.842", "H 2.180 2.389 0.422", "H 0.954 2.106 1.350"], "held point 1": ["O -1.091 0.144 -0.409", "Al -2.250 1.183 0.522", "Cl -3.337 2.324 -0.978", "Cl -3.560 -0.241 1.504", "P -1.272 2.673 2.059", "Br 1.407 -0.110 2.208", "Br 3.059 -1.789 2.172", "O 1.147 0.891 -1.567", "O 1.686 -1.881 -1.651", "O -0.613 -2.355 -0.301", "H -0.965 -0.873 -0.305", "H -0.266 0.510 -0.850", "H -0.153 3.023 1.254", "H -0.569 1.716 2.852", "H 1.724 1.481 -1.053", "H 1.050 1.319 -2.433", "H 1.639 -0.900 -1.633", "H 2.540 -2.103 -1.250", "H 0.280 -2.321 -0.736", "H -0.458 -2.691 0.595"], "intermediate 1": ["O -0.208 -0.517 -1.311", "Al 0.688 -0.563 0.399", "Cl 1.360 -2.664 -0.050", "Cl 2.086 -0.188 2.164", "P 2.859 0.316 -0.694", "Br 3.119 0.559 -2.938", "Br -2.189 1.996 -1.566", "O -3.093 0.068 0.995", "O -0.821 -1.080 1.403", "O 0.143 1.289 0.503", "H -0.459 -1.354 -1.734", "H -0.887 0.171 -1.551", "H 3.315 1.586 -0.283", "H 4.016 -0.439 -0.420", "H -3.786 -0.568 0.754", "H -2.989 0.646 0.205", "H -1.732 -0.645 1.237", "H -0.965 -2.024 1.577", "H -0.593 1.668 -0.053", "H 0.136 1.741 1.363"], "saddle 1": ["O 0.839 -1.284 -1.559", "Al -0.489 -0.509 -0.544", "Cl -1.943 -0.151 -2.197", "Cl -1.702 -2.056 0.483", "P -3.117 0.542 1.465", "Br -4.379 2.293 2.307", "Br 2.675 1.971 0.910", "O 3.252 -0.581 -1.185", "O -0.114 1.348 -0.531", "O 0.675 -0.528 0.992", "H 1.832 -1.033 -1.400", "H 0.700 -1.392 -2.515", "H -4.206 -0.118 0.846", "H -3.177 -0.241 2.645", "H 3.775 -1.258 -0.726", "H 3.227 0.187 -0.570", "H 0.722 1.726 -0.133", "H -0.376 1.898 -1.289", "H 0.444 -0.977 1.822", "H 1.363 0.165 1.180"], "the products' complex": ["O 0.083 -1.015 -1.203", "Al -1.397 -0.693 0.027", "Cl -1.503 -2.911 0.496", "Cl -2.953 -0.645 -1.609", "P 2.838 0.800 -0.933", "Br 1.567 2.248 1.272", "Br 4.158 -0.172 -2.666", "O -0.165 -0.475 1.531", "O -1.079 1.214 -0.263", "O -2.782 -0.204 1.326", "H 0.391 -1.933 -1.288", "H -3.700 -0.465 1.140", "H 3.129 2.120 -1.337", "H 3.869 0.694 0.025", "H 0.464 0.291 1.581", "H 0.324 -1.269 1.808", "H -0.280 1.676 0.102", "H -1.232 1.560 -1.158", "H 0.890 -0.451 -1.125", "H -2.622 -0.370 2.271"]}, "notes_on_the_results": {"doubts": ["The highest point of the climb is held point 1, and no saddle, so the barrier is only a rough one."]}, "run_times": ["search by a learned potential (OrbMol-v2) plus a model of solvation, 5 runs (11 to 20 atoms): 99 to 1,372 s each on 16 vCPUs (AMD EPYC, Intel Xeon).", "convergence of saddles, with the descents to their ends, by B3LYP-D4 in C-PCM water, in PySCF, 4 runs (20 atoms): 281 to 1,732 s each on 8 vCPUs (AMD EPYC, Intel Xeon).", "relaxation of the lowest candidates by B3LYP-D4 in C-PCM water, in PySCF, 6 runs (20 atoms): 40 to 628 s each on 8 vCPUs (AMD EPYC, Intel Xeon).", "vibrations by B3LYP-D4 in C-PCM water, in PySCF, 7 runs (20 atoms): 626 to 870 s each on 16 vCPUs (AMD EPYC, Intel Xeon).", "def2-TZVPD single points in PySCF, in four functionals in SMD water, and in ωB97M-V also in C-PCM and a vacuum, 12 runs (2 to 20 atoms): 29 to 1,013 s each on 4 vCPUs (AMD EPYC, Intel Xeon).", "search by a learned potential (OrbMol-v2) plus a model of solvation, 4 runs (2 to 9 atoms): 14 to 158 s each on 4 vCPUs (AMD EPYC).", "relaxation of the lowest candidates by B3LYP-D4 in C-PCM water, in PySCF, 5 runs (2 to 11 atoms): 15 to 268 s each on 4 vCPUs (AMD EPYC).", "vibrations by B3LYP-D4 in C-PCM water, in PySCF, 5 runs (2 to 11 atoms): 10 to 253 s each on 4 vCPUs (AMD EPYC)."]}